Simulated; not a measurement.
{"film": "amorphous In–Ga–Zn oxide (In:Ga:Zn = 2:1:1)", "defect": "one H in an oxygen vacancy", "series": "Single H atoms in oxygen vacancies in amorphous In–Ga–Zn oxide (In:Ga:Zn = 2:1:1), from site to site", "method": "Plane-wave PAW DFT in our DFT code, at the one k-point (¼, ¼, ¼) and at the film's own fixed lattice. r²SCAN found the structures, with the middle of a smooth cutoff at 330 eV in the searches and then at 540 eV. HSE06, DD-PBE0 and HISS are single points at those structures, at 510 eV. DD-PBE0 has 1/ε∞ = 0.267 of exact exchange, by the film's calculated ε∞, and HISS is a double range-separated hybrid. An even number of electrons was relaxed without spin, and then tested for a lower magnetic state in r²SCAN, but in the hybrids only at saddles with a narrow gap. \"HSE06, relaxed\" is no single point, but has each structure converged again in HSE06. At each charge DFT relaxed starting structures about the site, and for a full shell that stayed there a learned potential proposed more. The lowest form at the site was taken, which needn't be the lowest in the cell. Where hops were searched, it then settled, step by step, into any lower minimum that it reaches with its electrons kept, either over less than 0.2 eV or, if that minimum is no hop away, by a way no higher than its lowest hop. Values are for the settled form unless they say otherwise. Only forms with the H on metal were searched, and a hydroxyl beside trapped electrons may lie lower. Further electrons count as the defect's if a metal within 4.2 Å of the H has a good share of them, so their trap may be a new bond beside it. Some starts at −1 moved metals or an O by 1 to 3 Å to make room for one, and how fast such a form arises is unknown. The learned potential followed up only the first round of those starts, and only where that gave a new or lower form. A formation energy has the Fermi level at the conduction edge, counts O from ½O₂ and H from ½H₂ at rest, and has Kumagai and Oba's correction for a charge's images. A level (q/q′) is the Fermi level at which those charges tie. Levels are counted from the same method's conduction edge in the perfect cell, with its atoms at rest, so a negative one is in the gap and a positive one in the band. That edge is at Γ, from a 2×2×2 mesh. Electrons that spread over more than a quarter of the atoms are the band's, and give no value. Atoms' shares and charges, lengths and harmonic wavenumbers are r²SCAN's. A free energy adds the ideal gas and three modes for each atom that comes or goes, and no other change in the film's vibrations or edges. To see whether the glass itself had relaxed, each full shell's form was undone, with any missing O put back in the best of up to 25 holes. A form one hop away wasn't, and may include such a gain. It's the end of one of the lowest few hops, and others may end lower. In, Ga and Zn count as bonded to O within 2.65, 2.35 and 2.5 Å, and to H within 2.45, 2.2 and 2.25. A bond to O is broken or made if it passes that by 0.15 Å on both sides. Coordinates are in Å from the O, the vacant site, the H or the middle of two H.", "film's_making": "The film is modelled by 8 cubic, periodic and stoichiometric cells of 171 atoms, with no surface and no hydrogen of their own. A learned potential cooled each from a melt, at 10 K/ps from 1,900 to 700 K, at no pressure. r²SCAN relaxed the cells to zero pressure, though a cube keeps a shear stress of about 1 GPa, and aged them: it put a vacancy (neutral, and +2) or a proton at each O, or a hydride beside each metal atom, relaxed, undid that and relaxed again, and kept any form that was over 0.04 eV lower with no O–O or metal–metal bond. A wider search can still find lower ones. A sputtered or ALD film isn't made so, and its structure may differ.", "known_errors": "At 34 sites r²SCAN's search was repeated with twice the effort and another seed. Of their 60 forms, 49 kept their energy within 0.05 eV. Seven came out lower, by up to 0.4 eV (about 30% of r²SCAN's gap), and four higher, by up to 0.75. Forms in five compositions were relaxed again in cells eight times as large, in r²SCAN at the lower cutoff and with no new search. Some bare vacancies then gave their electrons to the band, and fell by 0.4 to 1.5 eV (30% of r²SCAN's gap or more), so the small cell can hold forms that a film wouldn't. They were all three neutral ones whose filled level lay within 0.3 eV of the conduction edge, three of 13 from there to 0.7, and seven of nine at +1 within 0.6, but none of 13 deeper forms. With electrons kept at the defect, 39 levels moved by 0.05 eV (root mean square; 4% of that gap), and 81 formation energies by 0.06, but 20 others, in which more than five atoms move over 0.5 Å, by 0.18 (15%). At the same structures, 16 r²SCAN levels differed in VASP by 0.04 eV, and 40 formation energies by 0.07 (root mean squares; 3 and 5% of the gap). From each method's conduction edge, 29 levels lay on average 0.57 eV higher in r²SCAN than in the RPA with G₀W₀'s edge, and 0.40 higher in HSE06 (19 and 14% of G₀W₀'s gap). DD-PBE0's and HISS's differed from the RPA's by 2 and 5% of it (root mean squares), though their gaps are 17% wider. Those tests were made before starts that rearrange the film were added at −1. With about twice the starts, that form's energy then stayed within 0.05 eV at 11 of 16 sites, fell at two, by up to 0.7 eV (about half of r²SCAN's gap), and rose at three, by up to 0.5. In cells eight times as large, 20 forms with two electrons trapped beside one H were relaxed again too. Five of the nine whose filled level lay over r²SCAN's conduction edge or within 0.3 eV of it gave them to the band, but none of 11 deeper ones. With their electrons kept, their levels moved by 0.05 eV (root mean square; 3% of r²SCAN's gap). ", "lab_check": "We found no measured thermodynamic level or formation energy of this defect in an amorphous film, so those and their trends with composition are unchecked. In crystalline ZnO, r²SCAN makes H on an O site a shallow donor, as is observed. Five of hydrogen's harmonic wavenumbers in crystalline ZnO and In₂O₃ were 5.3% from measured ones in r²SCAN (root mean square, with the stretches' anharmonicity taken out), which just misses our bar of 5%. This defect's two were 8% low and 5% high. HSE06's gap of amorphous InGaZnO₄ is 21% under measured ones, and DD-PBE0's and HISS's are 8 to 9% over.", "cell": {"atoms": "In36 Ga18 Zn18 O99", "side_Å": 12.94, "film's_density_g/cm³": 6.1}, "site": "cell 8, site 126 (InGa2), an O that was chosen at random, apart from its cell's others", "that_O_in_the_perfect_film": {"its_metals_(and_how_many_O_each_has)": "Ga at 1.83 Å (4 O), Ga at 1.95 Å (5 O), In at 2.16 Å (6 O)", "Bader_charge_e": -1.33, "electron's_potential_energy_over_the_mean_at_O_eV": 0.12, "atoms_within_3.5_Å_xyz": "O 0.00 0.00 0.00; Ga 0.70 1.05 -1.32; Ga 0.79 -0.16 1.78; In -2.05 -0.42 0.54; O -0.88 -0.64 2.41; O 1.50 -1.91 1.18; O -0.49 0.78 -2.68; O 2.08 -0.18 -1.93; O 0.91 1.69 2.10; In 2.19 -1.83 -0.69; O -1.12 2.81 -0.56; O 1.59 2.54 -0.81; O -1.56 -2.69 0.31; Zn 0.04 -3.20 1.23; O -3.25 0.13 -1.14; O 0.74 -2.77 -1.99"}, "cell's_gap_eV": {"r²SCAN": 1.18, "HSE06": 2.25, "DD-PBE0": 3.1, "HISS": 3.16, "HSE06, relaxed": 2.33}, "calculated_static_permittivity_in_the_correction": 13.8, "charges": [{"charge": "+1", "starting_structures": "28", "hydrogen_is": "H on metal", "hydrogen": [{"nearest_O_Å": 2.586, "its_metals": "Ga at 1.63 Å (3 O), In at 2.14 Å (5 O)", "Bader_charge_e": -0.46}], "from_the_chosen_site_Å": 0.4, "film's_change": {"furthest_move": "O by 0.53 Å", "move_over_0.5_Å": "1 O", "bonds_broken": "1 Ga–O"}, "atoms_within_3.5_Å_xyz": "H 0.00 0.00 0.00; Ga 0.89 0.77 -1.12; In -1.90 -0.69 0.70; Ga 1.13 -0.42 2.16; O 1.42 -1.87 1.08; O -0.22 0.51 -2.54; O -0.66 -0.76 2.42; O -0.86 2.55 -0.41; O 1.26 1.40 2.17; O 2.28 -0.45 -1.70; O 1.82 2.27 -0.67; O -3.00 -0.13 -1.00; O -1.34 -2.89 0.44; Zn -2.05 1.62 -1.91; In 2.53 -2.16 -0.54; In 0.72 3.20 0.98; O -2.67 1.20 1.79", "H's_wavenumbers_cm⁻¹": [1668, 756, 650], "formation_energy_eV": {"r²SCAN": 2.92, "HSE06": 2.88, "DD-PBE0": 3.25, "HISS": 3.35, "HSE06, relaxed": 2.92}, "of_which_the_images'_correction_in_r²SCAN_eV": 0.07, "to_add_for_a_free_energy_eV": {"for its H, against 0.05 bar of H₂": {"100 °C": 0.31}, "note": "Those two gases can't be in equilibrium together. In H₂, water sets a far lower potential for O, which wasn't calculated."}}, {"charge": "0", "starting_structures": "7, of which 6 gave electrons to the conduction band", "hydrogen_is": "H on metal", "hydrogen": [{"nearest_O_Å": 2.459, "its_metals": "Ga at 1.57 Å (3 O), Ga at 1.99 Å (4 O)", "Bader_charge_e": -0.44}], "trapped_electrons": {"of_the_highest_filled_level": "In with 4 O has 36% (and gains 0.54 e), In with 6 O has 5% (and gains 0.09 e)", "closest_of_those_metals": "In–In at 3.11 Å, against 3.20 in the perfect film"}, "from_the_chosen_site_Å": 0.72, "film's_change": {"furthest_move": "O by 3.67 Å", "move_over_0.5_Å": "4 O, 3 Zn, 1 Ga and 1 In", "bonds_broken": "5 In–O, 2 Ga–O and 2 Zn–O", "bonds_made": "3 In–O, 1 Ga–O and 3 Zn–O"}, "trapped_electrons'_Kohn–Sham_level_eV": {"r²SCAN": -0.38, "HSE06": -0.92, "DD-PBE0": -1.72, "HISS": -1.53, "HSE06, relaxed": -0.87}, "formation_energy_eV": {"r²SCAN": 5.8, "HSE06": 5.64, "DD-PBE0": 5.67, "HISS": 5.92, "HSE06, relaxed": 5.63}}, {"charge": "−1", "starting_structures": "72, of which 49 gave electrons to the conduction band and 1 went to another place or bonding", "hydrogen_is": "H on metal", "hydrogen": [{"nearest_O_Å": 2.623, "its_metals": "In at 1.87 Å (5 O), In at 1.94 Å (4 O)", "Bader_charge_e": -0.47}], "trapped_electrons": {"of_the_highest_filled_level": "Ga with 3 O has 20% (and gains 0.72 e), Ga with 3 O has 17% (and gains 0.54 e)", "closest_of_those_metals": "Ga–Ga at 2.41 Å, against 3.33 in the perfect film"}, "from_the_chosen_site_Å": 2.21, "film's_change": {"furthest_move": "O by 1.41 Å", "move_over_0.5_Å": "3 O, 2 Zn, 1 Ga and 2 In", "bonds_broken": "3 In–O, 2 Ga–O and 2 Zn–O", "bonds_made": "1 In–O and 4 Zn–O"}, "atoms_within_3.5_Å_xyz": "H 0.00 0.00 0.00; In 0.12 -1.66 -0.85; In -1.18 0.98 1.19; O -0.21 -0.30 -2.60; O -2.03 1.77 -0.51; O 0.34 0.90 2.61; O 0.29 -2.55 1.14; O -2.27 -0.73 1.54; Ga 1.82 1.52 1.67; O 2.31 -1.26 -1.28; Zn -1.67 0.94 -2.31; Zn 1.66 -1.67 2.02; O 1.07 2.24 -1.93; O 2.73 -0.15 1.80; O -1.88 -2.55 -1.02; Zn -1.17 -2.10 2.37; Ga 2.20 2.51 -0.49; In 2.17 0.34 -2.71", "H's_wavenumbers_cm⁻¹": [1526, 816, 693], "trapped_electrons'_Kohn–Sham_level_eV": {"r²SCAN": -0.57, "HSE06": -1.24, "DD-PBE0": -2.05, "HISS": -1.92, "HSE06, relaxed": -1.24}, "formation_energy_eV": {"r²SCAN": 4.9, "HSE06": 4.5, "DD-PBE0": 4.16, "HISS": 4.4, "HSE06, relaxed": 4.46}, "of_which_the_images'_correction_in_r²SCAN_eV": 0.09, "to_add_for_a_free_energy_eV": {"note": "Those two gases can't be in equilibrium together. In H₂, water sets a far lower potential for O, which wasn't calculated."}}], "level_(+1/−1)_from_the_conduction_edge_eV": {"r²SCAN": 0.99, "HSE06": 0.81, "DD-PBE0": 0.45, "HISS": 0.52, "HSE06, relaxed": 0.77}, "stable_charge_at_the_conduction_edge,_before_any_hop": {"r²SCAN": "+1", "HSE06": "+1", "DD-PBE0": "+1", "HISS": "+1", "HSE06, relaxed": "+1"}, "those_methods_agree_on_it": true, "formation_energy_of_this_site's_vacancy_with_no_H,_before_any_settling_elsewhere,_by_charge_eV": {"+2": {"r²SCAN": 2.85, "HSE06": 2.99, "DD-PBE0": 3.75, "HISS": 4.01, "HSE06, relaxed": 3.06}, "0": {"r²SCAN": 3.95, "HSE06": 3.73, "DD-PBE0": 3.76, "HISS": 4.04, "HSE06, relaxed": 3.73}}, "energy_of_filling_it_from_H₂,_for_each_H,_with_electrons_at_the_conduction_edge_eV": {"from charge 0 to +1": {"r²SCAN": -1.03, "HSE06": -0.85, "DD-PBE0": -0.51, "HISS": -0.69, "HSE06, relaxed": -0.81}, "from charge +2 to +1": {"r²SCAN": 0.07, "HSE06": -0.12, "DD-PBE0": -0.51, "HISS": -0.65, "HSE06, relaxed": -0.14}}, "notes": ["At charge 0, in r²SCAN, the highest filled level lies over the conduction edge or within 0.6 eV of it, so in a larger cell the band may take its electrons."], "note_on_the_runs": "A run of rough relaxations has up to four, with the time of all and the steps of the longest.", "run_times": ["rough r²SCAN relaxations of a search, in our DFT code, 14 runs (171 atoms): 51 to 393 s each on 8 vCPUs (AMD EPYC).", "relaxations with a learned potential, and not DFT, 2 runs (171 atoms): 4 to 6 s each on one shared H100.", "rough r²SCAN relaxations of a search, in our DFT code, 37 runs (171 atoms): 160 to 4,336 s each on 4 vCPUs (AMD EPYC, Intel Xeon).", "r²SCAN relaxation and single point, in our DFT code, 5 runs (171 atoms): 231 to 479 s each on 8 vCPUs (AMD EPYC, Intel Xeon).", "single points in HSE06, DD-PBE0, HISS, with the search for lower states, in our DFT code, 2 runs (171 atoms): 41 to 50 s each on one H200.", "HSE06 relaxation and single point, in our DFT code, 2 runs (171 atoms): 22 to 29 s each on one H200.", "r²SCAN force constants by finite differences, in our DFT code, 3 runs (171 atoms): 215 to 382 s each on 8 vCPUs (AMD EPYC, Intel Xeon).", "single points in HSE06, DD-PBE0, HISS, with the search for lower states, in our DFT code, 2 runs (171 atoms): 40 to 154 s each on one H100.", "HSE06 relaxation and single point, in our DFT code, 2 runs (171 atoms): 25 to 70 s each on one H100.", "the molecule O₂ in each method, in our DFT code (2 atoms): 291 s on 8 vCPUs (AMD EPYC).", "the molecule H₂ in each method, in our DFT code (2 atoms): 179 s on 8 vCPUs (AMD EPYC).", "single points in r²SCAN, HSE06, DD-PBE0, HISS, with the search for lower states, in our DFT code (171 atoms): 142 s on one H100.", "single points in HSE06, with the search for lower states, in our DFT code (171 atoms): 44 s on one H200."]}